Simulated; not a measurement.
{"formula": "NbGe2", "space_group": "P6_422", "property": "relaxed structure and formation energy", "method": {"name": "r²SCAN", "program": "dft", "known_error": "On alloys and other crystals with few anions or none in our tests, it missed measured formation enthalpies by 0.05 eV per atom and volumes by 1.5% on average. Its competing phases and elements may have used one too. Put on one zero, their energies agreed within 0.13 meV per atom in nine of ten, but about one magnetic run in fifty ended in another state."}, "notes": ["A learned potential took the relaxation's first steps, and DFT finished it. No distortion of lower symmetry was looked for, except any that an order of spins or orbitals brings, so the crystal may be unstable against one.", "The hull is built from a list of measured and predicted phases of these elements, in the same method. Most of those were relaxed by a learned potential and then loosely by DFT, which in a few left the potential's cell as it was.", "In our tests the cohesive energies of 22 transition metals missed by 0.4 eV per atom on average, and a compound carries its elements' errors in proportion.", "The states at the Fermi level are averaged over about 0.1 eV.", "The formation energy is relative to bcc Nb and diamond Ge.", "Our list of phases has no other structure of this formula, so none was compared."], "structure": {"cell": {"a": 4.979, "c": 6.776}, "sites": [["Nb", "3c", 0.5, 0, 0], ["Ge", "6i", 0.1633, 0.3266, 0]], "relaxed_in": "r²SCAN", "before_relaxation": {"source": "a calculated one from the Alexandria database", "space_group": "P6_422", "cell": {"a": 5.009, "c": 6.839}, "sites": [["Nb", "3c", 0.5, 0, 0], ["Ge", "6i", 0.1643, 0.3286, 0]]}}, "values": {"formation_energy_eV_per_atom": -0.329, "energy_above_hull_meV_per_atom": 0, "cohesive_energy_eV_per_atom": 5.06, "band_gap_eV": 0.0, "states_at_fermi_level_per_eV_per_atom": 0.47, "unenhanced_sommerfeld_coefficient_mJ_per_K2_per_mol_of_atoms": 1.11, "density_g_per_cm3": 8.15, "volume_Å3_per_atom": 16.17, "magnetic_order": "none", "dimensions_of_bonding": 3, "is_polar": false, "nearest_neighbours_Å": {"Ge–Ge": 2.66, "Nb–Ge": 2.69}, "neighbours": {"Nb": "10 Ge (4 at 2.69, 4 at 2.86 and 2 at 2.90 Å) and 4 Nb at 3.36 Å", "Ge": "5 Ge (2 at 2.66, 1 at 2.82 and 2 at 2.90 Å) and 5 Nb (2 at 2.69, 2 at 2.86 and 1 at 2.90 Å)"}, "lowest_mixture_of_other_formulas": [{"formula": "Nb5Ge3", "space_group": "I4/mcm", "share_of_atoms": 0.533, "formation_energy_eV_per_atom": -0.555, "structure_is_from": "Alexandria"}, {"formula": "Ge", "share_of_atoms": 0.467}], "energy_above_that_mixture_meV_per_atom": -33}, "measured": ["The measured resistivity is 29 μΩ cm, along c, at 300 K, by electrical transport measurement, on a single crystal (Sato et al., arXiv:2311.11341, 2023).", "The measured resistivity is 54 μΩ cm, in the basal plane, at 300 K, by electrical transport measurement, on a single crystal (Sato et al., arXiv:2311.11341, 2023).", "The measured electron–phonon coupling is 0.51, by McMillan's formula from the critical temperature, from the heat capacity, on a single crystal (Lv et al., arXiv:2008.10841, 2020).", "The measured superconducting critical temperature is about 2 K, by heat capacity, on a single crystal (Lv et al., arXiv:2008.10841, 2020).", "The measured Sommerfeld coefficient is 7.35 mJ/K² per mole of formula units, by heat capacity, on a single crystal (Lv et al., arXiv:2008.10841, 2020).", "Measured: Sommerfeld coefficient 2.45 mJ/(K² mol of atoms) (by heat capacity, on a single crystal).", "Measured: density 8.2 g/cm³ (CrSi2 type, x-ray density).", "Measured: formation enthalpy -87.1 kJ/mol (hexagonal, 298 K, derived from disproportionation temperature and thermodynamic data).", "Measured: formation enthalpy -20.8 kcal/mol, or -0.301 eV/atom (298 K)."], "notes_on_the_results": {"notes": ["The relaxed crystal is itself among the listed phases, one from the Materials Project, and the Materials Project or the COD lists a sample in its space group.", "No lower state came from starting with parallel or opposed spins."]}, "run_times": {"relaxation_and_ground_state": ["The learned potential PET-MAD, first guess at the structure, which DFT may not use (9 atoms): 10 s on 4 vCPUs (Intel Xeon).", "r²SCAN single point, 9 runs: from 9 s (9 atoms, 294 k-points, light settings) to 29 s (9 atoms, 294 k-points, spin-polarised, light settings) on 4 vCPUs (AMD EPYC), summing to 2.4 min.", "r²SCAN single point, 3 runs (18 atoms, spin-polarised, light settings): from 15 s (147 k-points) to 22 s (144 k-points) on 16 vCPUs (AMD EPYC), summing to 54 s.", "r²SCAN relaxation (9 atoms, 384 k-points, 5 steps): 21 s on 4 vCPUs (AMD EPYC).", "r²SCAN relaxation (9 atoms, 800 k-points, 4 steps): 11 s on 16 vCPUs (AMD EPYC).", "r²SCAN single point with band energies (9 atoms, 384 k-points, bands at 146 k-points): 32 s on 4 vCPUs (AMD EPYC).", "Together these used 31 vCPU-minutes."]}}